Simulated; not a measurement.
{"material": "amorphous B₀.₉Al₀.₁O₁.₅ on monolayer WS₂", "family": "amorphous insulators on monolayer channels", "design": {"channel": "WS2", "host": "B", "guest": "Al", "share": 0.1, "nitrogen": 0}, "what": "one periodic stack of amorphous B₀.₉Al₀.₁O₁.₅ and monolayer WS₂, with two interfaces", "formula": "Al6W12B52H8O91S24", "method": "A stack is periodic, with one perfect trigonal prismatic sheet of 12 formula units between the two faces of a film of the insulator. The film was melted and quenched alone by the learned potential PET-MAD, with every mass set to 25 u, and four hydrogens on each face, which extra anions balance (two H₂O in an oxide). Restraints kept it within 21 Å, the anions apart, and each hydrogen on an anion near its face. That potential, with D3's dispersion, laid the sheet on the film and set the stack's height. Then r²SCAN+rVV10 relaxed its atoms for up to about eight steps at Γ, and r²SCAN at one other k-point lined up the sheet and the film's middle by the potentials at their atoms. The insulator's edges are medians over 6 cells of the glass alone, which PET-MAD quenched and r²SCAN relaxed. They are from PBE0 with 1/ε∞ of exact exchange, in one snapshot of PET-MAD's zero-point and 300 K vibrations. The sheet is cut from the 2H crystal, as r²SCAN+rVV10 relaxes that. Its edges are the free sheet's in HSE06, each moved as spin–orbit coupling moves r²SCAN's. The code is our DFT code, but for the crystal, the spin–orbit shifts and the glass's ε∞, which are VASP's.", "check_against_measurements": {"summary": "This method failed its check, against 20 barriers for holes by photoemission on MoS₂ and WS₂ of one or more layers. A change of insulator was 1.31 eV off (root mean square), where 0.5 was allowed and predicting no change gives 1.28. The values were 1.0 eV off, and the worst, one each of TiO₂ and ZnO, 2.5 eV. Three changes of channel on silica were 0.95 eV off, against 0.57. Six conduction edges by internal photoemission were from 0.4 eV too low to 1.4 eV too high. These figures are from before hydrogen was tethered to the anions in the melt. The channel's gap, which the barrier for electrons subtracts, is unchecked, as are the density, the permittivity and the bonds.", "properties": {}}, "caveats": ["The barriers rest on the dipoles of the film's faces, which the potential and the assumed amount of hydrogen set, and the standard errors leave that out. The potential feels no long-range field, and nothing keeps a film unpolarised. So a stack's barriers are for the film's middle, between faces whose own can differ by 2 eV. An insulator that is grown on a sheet may meet it quite differently, and its screening of the sheet's gap isn't included.", "A stack has a gap if r²SCAN gives it over 0.3 eV at its one k-point. The others are averaged in, and the mean is unsound if they are the majority.", "By our own rule, a cell is partly crystallised if its cations' strongest Bragg peak is over half a perfect crystal's. Glassy ones have 0.15 to 0.4 of it, and some lie between.", "The hybrid's gaps of these glasses can miss those of real films by about 2 eV either way. Silica's is 9.9 eV against a measured 8.9 (Afanas'ev and Stesmans, 2000).", "The quick quench leaves defects in some films, such as molecules of water, or silicon with under four anions."], "this_stack": {"electron_barrier_ev": 2.422, "hole_barrier_ev": 5.521, "r2scan_gap_at_one_k_point_ev": 2.491}, "mean_of_all_stacks": {"electron_barrier_ev": 3.045, "hole_barrier_ev": 4.897, "percent_with_a_gap": 100.0}, "partly_crystallised": false, "strongest_bragg_peak_of_the_cations": 0.147, "closest_pair_across_without_hydrogen": {"atoms": "S–O", "angstrom": 3.08}, "hydrogens_on_no_anion": 0, "oxygens_with_two_or_more_hydrogens": 1, "quench_ps": 14.7, "structure_from_learned_potential": {"lattice_angstrom": [[10.97, 0.0, 0.0], [-5.485, 9.5, 0.0], [0.0, 0.0, 26.195]], "sites_fractional": [["W", 0.1669, 0.6696, 0.0597], ["S", 0.8342, 0.3373, 0.0006], ["S", 0.8343, 0.3365, 0.1201], ["W", 0.3334, 0.0031, 0.0604], ["S", 0.0004, 0.6703, 0.0004], ["S", 0.0018, 0.6713, 0.1199], ["W", 0.1679, 0.1705, 0.0601], ["S", 0.8353, 0.8373, 0.0004], ["S", 0.8346, 0.8381, 0.1198], ["W", 0.3347, 0.5041, 0.0598], ["S", 0.0016, 0.1706, 0.0003], ["S", 0.0009, 0.1703, 0.1196], ["W", 0.5006, 0.8363, 0.0595], ["S", 0.1676, 0.5031, 0.0001], ["S", 0.1684, 0.5043, 0.1196], ["W", 0.5018, 0.3382, 0.0604], ["S", 0.1681, 0.0042, 0.0008], ["S", 0.1677, 0.0041, 0.1199], ["W", 0.6677, 0.6703, 0.0601], ["S", 0.3351, 0.3369, 0.0004], ["S", 0.3348, 0.3378, 0.1195], ["W", 0.8349, 0.004, 0.0599], ["S", 0.5015, 0.6702, 0.9999], ["S", 0.501, 0.6713, 0.1195], ["W", 0.6682, 0.1708, 0.0601], ["S", 0.3339, 0.8374, 0.0001], ["S", 0.334, 0.8359, 0.119], ["W", 0.8346, 0.5038, 0.0605], ["S", 0.4999, 0.17, 0.0017], ["S", 0.5014, 0.1709, 0.1196], ["W", 0.0014, 0.8372, 0.0602], ["S", 0.668, 0.5035, 0.0006], ["S", 0.668, 0.5047, 0.1203], ["W", 0.0014, 0.3372, 0.0602], ["S", 0.6679, 0.0043, 0.0001], ["S", 0.6671, 0.0031, 0.1188], ["O", 0.4647, 0.9215, 0.453], ["O", 0.3593, 0.6841, 0.8123], ["B", 0.2168, 0.5968, 0.8028], ["O", 0.7258, 0.3426, 0.4782], ["O", 0.8659, 0.6218, 0.3162], ["B", 0.5909, 0.9936, 0.4261], ["O", 0.4438, 0.541, 0.8501], ["B", 0.1749, 0.8431, 0.4818], ["O", 0.7917, 0.592, 0.7486], ["B", 0.2138, 0.4014, 0.5604], ["O", 0.8463, 0.2407, 0.6002], ["Al", 0.9027, 0.1279, 0.736], ["B", 0.6281, 0.6486, 0.2859], ["O", 0.3598, 0.6004, 0.6347], ["B", 0.3616, 0.5675, 0.3895], ["O", 0.8363, 0.9034, 0.8618], ["O", 0.9808, 0.4885, 0.3052], ["B", 0.2315, 0.4908, 0.4728], ["B", 0.527, 0.7629, 0.5364], ["O", 0.4814, 0.3195, 0.4188], ["O", 0.0396, 0.6364, 0.5855], ["O", 0.3103, 0.2285, 0.4909], ["O", 0.506, 0.831, 0.3087], ["O", 0.5857, 0.8711, 0.6698], ["B", 0.5797, 0.2303, 0.7478], ["O", 0.6991, 0.7374, 0.3256], ["B", 0.0625, 0.7614, 0.5706], ["O", 0.3214, 0.8376, 0.6532], ["B", 0.6454, 0.4171, 0.6169], ["B", 0.2646, 0.0615, 0.8468], ["O", 0.9957, 0.0508, 0.7658], ["O", 0.3774, 0.0783, 0.6559], ["O", 0.0923, 0.877, 0.5964], ["B", 0.7325, 0.8232, 0.8267], ["O", 0.7289, 0.7688, 0.6519], ["O", 0.333, 0.5106, 0.4387], ["B", 0.3141, 0.9438, 0.6748], ["B", 0.7778, 0.1424, 0.2444], ["B", 0.734, 0.2588, 0.6088], ["B", 0.0728, 0.3312, 0.8049], ["O", 0.238, 0.1795, 0.7189], ["B", 0.081, 0.1168, 0.8068], ["O", 0.6186, 0.9443, 0.3837], ["B", 0.4265, 0.9924, 0.4863], ["O", 0.6462, 0.1596, 0.7326], ["O", 0.4001, 0.0021, 0.2235], ["O", 0.9979, 0.8051, 0.7599], ["O", 0.6442, 0.5661, 0.4226], ["B", 0.4751, 0.2555, 0.8816], ["O", 0.5177, 0.1318, 0.4978], ["O", 0.5481, 0.6807, 0.2534], ["B", 0.7133, 0.4849, 0.3041], ["O", 0.5963, 0.784, 0.8363], ["O", 0.5618, 0.2019, 0.8912], ["O", 0.6375, 0.5329, 0.2746], ["O", 0.0816, 0.6878, 0.3592], ["O", 0.0509, 0.7684, 0.5138], ["B", 0.0752, 0.9811, 0.2607], ["O", 0.089, 0.8759, 0.892], ["O", 0.168, 0.8271, 0.4319], ["Al", 0.434, 0.7816, 0.6343], ["O", 0.8931, 0.3792, 0.4128], ["B", 0.3635, 0.3283, 0.5296], ["O", 0.512, 0.305, 0.6233], ["O", 0.2947, 0.9259, 0.5081], ["B", 0.0651, 0.7746, 0.3934], ["O", 0.8736, 0.2704, 0.264], ["O", 0.986, 0.2949, 0.7649], ["O", 0.1492, 0.2564, 0.3141], ["B", 0.1707, 0.3605, 0.3466], ["B", 0.9101, 0.6568, 0.495], ["Al", 0.121, 0.9984, 0.7362], ["O", 0.9199, 0.5692, 0.4617], ["O", 0.3236, 0.9786, 0.8352], ["O", 0.7716, 0.7758, 0.7853], ["O", 0.2261, 0.3657, 0.2345], ["Al", 0.6373, 0.5977, 0.4861], ["O", 0.1078, 0.8878, 0.2387], ["O", 0.5142, 0.9784, 0.7931], ["Al", 0.0998, 0.7312, 0.733], ["O", 0.0261, 0.6553, 0.6759], ["B", 0.5146, 0.4734, 0.8382], ["O", 0.6784, 0.5542, 0.6181], ["O", 0.5816, 0.715, 0.5062], ["O", 0.6464, 0.424, 0.3529], ["B", 0.9716, 0.0563, 0.656], ["O", 0.5004, 0.8547, 0.2213], ["B", 0.6462, 0.1994, 0.4729], ["B", 0.9837, 0.348, 0.606], ["O", 0.2665, 0.5056, 0.5237], ["O", 0.029, 0.9564, 0.6739], ["B", 0.4362, 0.039, 0.8028], ["O", 0.742, 0.388, 0.2777], ["O", 0.6298, 0.3628, 0.7298], ["O", 0.7539, 0.393, 0.6066], ["O", 0.0642, 0.3322, 0.38], ["O", 0.4827, 0.8203, 0.5668], ["O", 0.7411, 0.0276, 0.7675], ["O", 0.1531, 0.4644, 0.8233], ["O", 0.9873, 0.029, 0.603], ["O", 0.5373, 0.3964, 0.8742], ["B", 0.8453, 0.4284, 0.4508], ["O", 0.688, 0.1261, 0.443], ["B", 0.4959, 0.1731, 0.6319], ["B", 0.5317, 0.8195, 0.3581], ["O", 0.4635, 0.703, 0.388], ["O", 0.1433, 0.1203, 0.2425], ["B", 0.4645, 0.6677, 0.8313], ["B", 0.4336, 0.3163, 0.4648], ["B", 0.597, 0.4449, 0.396], ["B", 0.6595, 0.4803, 0.7573], ["B", 0.5196, 0.7853, 0.2614], ["B", 0.5157, 0.9858, 0.2286], ["O", 0.8011, 0.6595, 0.514], ["O", 0.9678, 0.8132, 0.3916], ["B", 0.0234, 0.3923, 0.4155], ["B", 0.0377, 0.9469, 0.6212], ["O", 0.9743, 0.9352, 0.2962], ["O", 0.5203, 0.5551, 0.6798], ["O", 0.1483, 0.6488, 0.7761], ["O", 0.3296, 0.173, 0.8794], ["B", 0.7093, 0.8783, 0.6671], ["B", 0.8602, 0.381, 0.282], ["O", 0.5685, 0.4871, 0.7903], ["B", 0.8539, 0.728, 0.7658], ["O", 0.3002, 0.3435, 0.5702], ["B", 0.6385, 0.6261, 0.6505], ["O", 0.8323, 0.008, 0.6769], ["O", 0.0987, 0.4563, 0.4593], ["O", 0.0488, 0.1936, 0.6788], ["B", 0.9775, 0.5998, 0.326], ["O", 0.272, 0.3976, 0.6851], ["O", 0.4711, 0.1698, 0.7824], ["B", 0.1956, 0.2577, 0.6947], ["O", 0.2969, 0.4869, 0.3481], ["B", 0.3829, 0.5161, 0.6665], ["Al", 0.8752, 0.7888, 0.3337], ["B", 0.1737, 0.2473, 0.2635], ["O", 0.2294, 0.9161, 0.7183], ["O", 0.0174, 0.4546, 0.6393], ["O", 0.6021, 0.1467, 0.6182], ["B", 0.0266, 0.5825, 0.6361], ["O", 0.8186, 0.05, 0.2285], ["B", 0.6345, 0.0505, 0.7639], ["O", 0.5004, 0.4214, 0.5067], ["O", 0.0973, 0.2311, 0.831], ["O", 0.6392, 0.1053, 0.2392], ["O", 0.0837, 0.3378, 0.5789], ["O", 0.1642, 0.0533, 0.8125], ["H", 0.2494, 0.3536, 0.2001], ["H", 0.4284, 0.099, 0.2303], ["H", 0.196, 0.9292, 0.2205], ["H", 0.9149, 0.0785, 0.2367], ["H", 0.0919, 0.8084, 0.8692], ["H", 0.5098, 0.1032, 0.8995], ["H", 0.7993, 0.9321, 0.8898], ["H", 0.0021, 0.8751, 0.8838]]}, "structure_after_r2scan": {"lattice_angstrom": [[10.97, 0.0, 0.0], [-5.485, 9.5, 0.0], [0.0, 0.0, 26.195]], "sites_fractional": [["W", 0.1578, 0.6891, 0.0602], ["S", 0.8243, 0.3557, 0.0007], ["S", 0.825, 0.3562, 0.1208], ["W", 0.3241, 0.0224, 0.061], ["S", 0.9909, 0.6893, 0.0005], ["S", 0.9916, 0.6892, 0.1205], ["W", 0.1574, 0.1888, 0.0605], ["S", 0.8247, 0.8563, 0.0007], ["S", 0.8244, 0.8559, 0.1206], ["W", 0.3247, 0.5234, 0.0602], ["S", 0.9911, 0.1891, 0.0006], ["S", 0.9911, 0.1893, 0.1207], ["W", 0.4912, 0.8559, 0.0604], ["S", 0.1576, 0.5223, 0.0003], ["S", 0.1582, 0.523, 0.1203], ["W", 0.4921, 0.357, 0.0606], ["S", 0.158, 0.0229, 0.001], ["S", 0.1575, 0.0222, 0.1207], ["W", 0.6577, 0.6893, 0.0605], ["S", 0.3245, 0.3558, 0.0005], ["S", 0.3248, 0.3566, 0.1196], ["W", 0.8246, 0.0228, 0.0607], ["S", 0.4915, 0.6897, 0.0003], ["S", 0.4911, 0.6895, 0.1204], ["W", 0.6583, 0.1894, 0.0609], ["S", 0.3246, 0.8567, 0.0005], ["S", 0.3241, 0.8551, 0.1202], ["W", 0.8245, 0.5226, 0.0606], ["S", 0.4908, 0.1893, 0.0017], ["S", 0.4915, 0.1902, 0.1206], ["W", 0.9913, 0.856, 0.0606], ["S", 0.6583, 0.5229, 0.0005], ["S", 0.6584, 0.5234, 0.1206], ["W", 0.9913, 0.356, 0.0606], ["S", 0.6581, 0.0232, 0.0006], ["S", 0.6575, 0.0221, 0.1206], ["O", 0.4834, 0.9042, 0.4506], ["O", 0.378, 0.6822, 0.809], ["B", 0.235, 0.5958, 0.8], ["O", 0.7343, 0.3276, 0.4774], ["O", 0.839, 0.6333, 0.3201], ["B", 0.6183, 0.9728, 0.4276], ["O", 0.4517, 0.537, 0.8517], ["B", 0.1781, 0.8424, 0.4794], ["O", 0.7968, 0.5863, 0.747], ["B", 0.2206, 0.3904, 0.5584], ["O", 0.857, 0.2354, 0.6008], ["Al", 0.9114, 0.1258, 0.7346], ["B", 0.6035, 0.6675, 0.2844], ["O", 0.3761, 0.5959, 0.631], ["B", 0.3664, 0.552, 0.3864], ["O", 0.8543, 0.8892, 0.8616], ["O", 0.9617, 0.5089, 0.303], ["B", 0.2275, 0.4691, 0.469], ["B", 0.5309, 0.7545, 0.5329], ["O", 0.4824, 0.3123, 0.4163], ["O", 0.0469, 0.629, 0.5847], ["O", 0.3197, 0.2187, 0.4906], ["O", 0.5217, 0.8574, 0.32], ["O", 0.5936, 0.8679, 0.6665], ["B", 0.5756, 0.2238, 0.7488], ["O", 0.6661, 0.7474, 0.3312], ["B", 0.0716, 0.7549, 0.5701], ["O", 0.3275, 0.8289, 0.6499], ["B", 0.6567, 0.4121, 0.6186], ["B", 0.2477, 0.0253, 0.8502], ["O", 0.0055, 0.0492, 0.7631], ["O", 0.3834, 0.07, 0.6519], ["O", 0.1017, 0.8706, 0.5959], ["B", 0.7475, 0.8157, 0.826], ["O", 0.7366, 0.7619, 0.6547], ["O", 0.3291, 0.4904, 0.4353], ["B", 0.3209, 0.9357, 0.6715], ["B", 0.7484, 0.155, 0.2503], ["B", 0.7453, 0.2538, 0.6098], ["B", 0.088, 0.3298, 0.8023], ["O", 0.2472, 0.1765, 0.7154], ["B", 0.0931, 0.1139, 0.8039], ["O", 0.6632, 0.9139, 0.3938], ["B", 0.438, 0.9748, 0.4807], ["O", 0.648, 0.1592, 0.7327], ["O", 0.3709, 0.0259, 0.2288], ["O", 0.0072, 0.7987, 0.7579], ["O", 0.6555, 0.5566, 0.421], ["B", 0.462, 0.229, 0.8828], ["O", 0.5242, 0.1158, 0.4914], ["O", 0.5276, 0.7074, 0.2554], ["B", 0.6959, 0.5044, 0.2992], ["O", 0.6128, 0.7778, 0.837], ["O", 0.5577, 0.1839, 0.8879], ["O", 0.6294, 0.5658, 0.2705], ["O", 0.0589, 0.7013, 0.3601], ["O", 0.0593, 0.7624, 0.5136], ["B", 0.0558, 0.9656, 0.2665], ["O", 0.1174, 0.9002, 0.8831], ["O", 0.1554, 0.8471, 0.4304], ["Al", 0.4425, 0.7759, 0.631], ["O", 0.8944, 0.3787, 0.4084], ["B", 0.3741, 0.321, 0.5283], ["O", 0.5224, 0.2997, 0.6222], ["O", 0.305, 0.9074, 0.5024], ["B", 0.0494, 0.7936, 0.3931], ["O", 0.8532, 0.2879, 0.2634], ["O", 1.0, 0.2935, 0.7625], ["O", 0.1453, 0.2369, 0.3138], ["B", 0.1733, 0.3497, 0.3428], ["B", 0.918, 0.6486, 0.4958], ["Al", 0.1325, 0.9956, 0.7351], ["O", 0.9285, 0.5588, 0.4641], ["O", 0.3199, 0.956, 0.8326], ["O", 0.7842, 0.7772, 0.7818], ["O", 0.2576, 0.349, 0.2382], ["Al", 0.6453, 0.5901, 0.4841], ["O", 0.0948, 0.8659, 0.2612], ["O", 0.5221, 0.9754, 0.793], ["Al", 0.1102, 0.7261, 0.7316], ["O", 0.033, 0.6477, 0.6751], ["B", 0.517, 0.4615, 0.8432], ["O", 0.6899, 0.5492, 0.6207], ["O", 0.5842, 0.7029, 0.5039], ["O", 0.6123, 0.4242, 0.3432], ["B", 0.9788, 0.0495, 0.6545], ["O", 0.4644, 0.8772, 0.2347], ["B", 0.6577, 0.1837, 0.47], ["B", 0.9957, 0.3412, 0.6063], ["O", 0.2652, 0.4882, 0.5199], ["O", 0.0376, 0.9523, 0.6726], ["B", 0.4352, 0.0273, 0.8025], ["O", 0.7307, 0.4179, 0.2694], ["O", 0.6224, 0.3571, 0.7315], ["O", 0.7663, 0.3885, 0.6098], ["O", 0.0625, 0.336, 0.371], ["O", 0.4877, 0.8132, 0.5632], ["O", 0.7491, 0.0295, 0.7652], ["O", 0.1705, 0.463, 0.8204], ["O", 0.9925, 0.0194, 0.6012], ["O", 0.5145, 0.3705, 0.8786], ["B", 0.8512, 0.4199, 0.4502], ["O", 0.7069, 0.1115, 0.4434], ["B", 0.5051, 0.1668, 0.6303], ["B", 0.5742, 0.8022, 0.3581], ["O", 0.4687, 0.6841, 0.3862], ["O", 0.1404, 0.0975, 0.2446], ["B", 0.4791, 0.6636, 0.8313], ["B", 0.4409, 0.3063, 0.4635], ["B", 0.59, 0.439, 0.3916], ["B", 0.6658, 0.4759, 0.7601], ["B", 0.5066, 0.816, 0.2706], ["B", 0.4868, 0.011, 0.236], ["O", 0.8084, 0.6536, 0.5131], ["O", 0.9525, 0.8336, 0.3921], ["B", 0.0215, 0.3838, 0.4102], ["B", 0.0455, 0.9403, 0.6201], ["O", 0.9353, 0.932, 0.2921], ["O", 0.5265, 0.5468, 0.6808], ["O", 0.1659, 0.6475, 0.7735], ["O", 0.3192, 0.1398, 0.8829], ["B", 0.7165, 0.8733, 0.6667], ["B", 0.8441, 0.4035, 0.2776], ["O", 0.5931, 0.4873, 0.7992], ["B", 0.8626, 0.7235, 0.7632], ["O", 0.3115, 0.338, 0.5688], ["B", 0.647, 0.6194, 0.6528], ["O", 0.8402, 0.003, 0.6757], ["O", 0.0924, 0.4292, 0.4564], ["O", 0.0566, 0.1887, 0.6756], ["B", 0.9562, 0.6162, 0.3262], ["O", 0.2761, 0.3949, 0.6829], ["O", 0.4654, 0.1572, 0.7822], ["B", 0.203, 0.2539, 0.6919], ["O", 0.3031, 0.4695, 0.3447], ["B", 0.3917, 0.5108, 0.6649], ["Al", 0.8504, 0.8007, 0.3369], ["B", 0.1821, 0.2278, 0.2645], ["O", 0.2376, 0.9102, 0.715], ["O", 0.0323, 0.4505, 0.6386], ["O", 0.6125, 0.1413, 0.6177], ["B", 0.0356, 0.5755, 0.6355], ["O", 0.7743, 0.0467, 0.2455], ["B", 0.6406, 0.0504, 0.7634], ["O", 0.5103, 0.4132, 0.5048], ["O", 0.1111, 0.2289, 0.8283], ["O", 0.6144, 0.1303, 0.2416], ["O", 0.0932, 0.3277, 0.5792], ["O", 0.1745, 0.0489, 0.8083], ["H", 0.2746, 0.3394, 0.2026], ["H", 0.3942, 0.1232, 0.2296], ["H", 0.1871, 0.9047, 0.2452], ["H", 0.8619, 0.0588, 0.259], ["H", 0.1131, 0.8116, 0.8758], ["H", 0.5136, 0.0869, 0.8983], ["H", 0.8184, 0.9097, 0.8922], ["H", 0.0242, 0.8906, 0.8767]]}, "definitions": "The barrier for holes is the channel's valence edge less the insulator's, and that for electrons is the insulator's conduction edge less the channel's. By our own rule, the glass's valence edge passes over one filled level for every 20 anions, which in oxides usually puts it 0.2 to 0.7 eV under the highest, and with nitrogen can put it further. Its conduction edge passes over up to as many empty levels that are spread over fewer than ten atoms.", "run_times": ["r²SCAN and HSE06 on the channel in our DFT code, 2 runs (3 to 12 atoms): 22 to 28 s each on 16 vCPUs (AMD EPYC, Intel Xeon).", "melt, quench and vibrations of the glass with PET-MAD, 6 runs (130 atoms): 1,109 to 1,446 s each on 4 vCPUs (Intel Xeon).", "r²SCAN relaxation of the glass in our DFT code, 6 runs (130 atoms): 233 to 2,054 s each on 16 vCPUs (AMD EPYC, Intel Xeon).", "levels of the glass in our DFT code, once with HSE06 and twice with dielectric-dependent PBE0, 6 runs (130 atoms): 219 to 491 s each on 16 vCPUs (AMD EPYC, Intel Xeon).", "melt and quench of the film with PET-MAD, 16 runs (157 atoms): 1,131 to 3,409 s each on 4 vCPUs (AMD EPYC, Intel Xeon).", "relaxation of the sheet on the film with PET-MAD and D3, 16 runs (193 atoms): 766 to 889 s each on 4 vCPUs (AMD EPYC).", "r²SCAN+rVV10 relaxation of the stack in our DFT code, 16 runs (193 atoms): 57 to 166 s each on 16 vCPUs (AMD EPYC, Intel Xeon)."]}